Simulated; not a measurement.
{"formula": "Y3Fe5O12", "space_group": "Ia-3d", "property": "sound speeds, the Debye temperature, and rough estimates of the thermal conductivity", "method": {"name": "Christoffel's equation for sound, starting from the crystal as relaxed in LDA", "program": "dft", "run_in": "LDA", "by_quantity": ["Debye temperature, longitudinal speed of sound, transverse speed of sound: LDA, from the elastic constants"], "in_general": "The elastic constants, from strained cells in the ground state's own method, give the speeds and the Debye temperature. Cahill's model gives the conductivity of a glass, and Slack's formula a rough one for the crystal, with no scattering calculated and the anharmonicity guessed from Poisson's ratio. In our test on 51 measured crystals, with r²SCAN's elastic constants, Slack's was typically off by a factor of 2.6, either way. The ground state's own program gives the stresses. Our own scripts fit the elastic constants to them, and apply the published formulas."}, "structure": {"cell": {"a": 12.087}, "sites": [["Y", "24c", 0.125, 0, 0.25], ["Fe", "16a", 0, 0, 0], ["Fe", "24d", 0.375, 0, 0.25], ["O", "96h", 0.028, 0.0569, 0.6493]], "relaxed_in": "LDA", "starting_structure": "a measured one from the Crystallography Open Database"}, "values": {"longitudinal_sound_speed_of_a_polycrystal_in_km/s": 6.95, "shear_sound_speed_of_a_polycrystal_in_km/s": 3.6, "Debye_mean_of_the_sound_speeds_in_km/s": 4.03, "highest_sound_speed_in_any_direction_in_km/s": 6.98, "lowest_sound_speed_in_any_direction_in_km/s": 3.57, "acoustic_impedance_of_a_polycrystal_in_MRayl": 38.6, "Debye_temperature_from_the_elastic_constants_in_K": 539, "least_lattice_thermal_conductivity_at_300_K_by_Cahill's_model_in_W/(m_K)": 1.27, "lattice_thermal_conductivity_at_300_K_by_Slack's_formula_in_W/(m_K)": 2.0}, "notes_on_the_results": {"notes": ["Sound, from the elastic constants by the DFT code's LDA: in a polycrystal 6.95 km/s lengthwise and 3.60 in shear, from a bulk modulus of 172 GPa, a shear modulus of 71.9 GPa and a density of 5.55 g/cm³. Its acoustic impedance is 38.6 MRayl.", "The three waves' speeds in km/s are 6.98, 3.57 and 3.57 along a. Over all directions they range from 3.57 to 6.98.", "Debye temperature: 539 K, from a mean speed of 4.03 km/s, which is over the single crystal's directions and weights the slowest waves most.", "Cahill's model gives 1.27 W/(m K) at 300 K for the conductivity that its lattice would have as a glass, which is roughly the least that it could have.", "Slack's formula gives 2 W/(m K) at 300 K, for 80 atoms in the primitive cell and a Grüneisen parameter of 1.88, which is only guessed from Poisson's ratio, 0.32. No scattering of phonons was calculated."]}, "run_times": {"this_calculation": ["LDA relaxation in a fixed cell for the elastic constants, 2 runs (80 atoms, 7×7×7 k-mesh, spin-polarised): 33 min (5 steps) and 64 min (6 steps) on 32 vCPUs (Intel Xeon).", "LDA relaxation in a fixed cell for the elastic constants (80 atoms, 7×7×7 k-mesh, spin-polarised, 1 step): 2.6 min on 16 vCPUs (AMD EPYC).", "Together these used 52 vCPU-hours."]}}